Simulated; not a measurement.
{"formula": "SrAg3Ge", "space_group": "I4mm", "property": "electric field gradients and quadrupole couplings", "method": {"name": "r²SCAN", "program": "dft", "known_error": "In our tests on 74 crystals, 83 quadrupole couplings of various elements lay typically 10% from the measured ones, and within 25% four times in five, though small ones can be far off."}, "notes": ["The gradients are for atoms at rest. Vzz is the tensor's principal value of largest size. A coupling is the size of eQVzz/h, for the isotope's tabulated quadrupole moment Q (Stone, IAEA, INDC(NDS)-0833, 2021). A site's number counts its element's sites in the structure's order."], "caution": "Some of these results are doubtful; see the notes after them.", "structure": {"cell": {"a": 4.784, "c": 9.884}, "sites": [["Sr", "2a", 0, 0, 0], ["Ag", "2a", 0, 0, 0.3864], ["Ag", "4b", 0, 0.5, 0.2413], ["Ge", "2a", 0, 0, 0.6442]], "relaxed_in": "r²SCAN", "starting_structure": "a calculated one from the Alexandria database"}, "values": {"sites": {"Sr": {"Vzz_1e21_V_per_m2": -2.17, "asymmetry": 0.0, "isotope": "87Sr", "quadrupole_coupling_size_MHz": 16.0, "highest_NQR_line_MHz": 2.67}, "Ag1": {"Vzz_1e21_V_per_m2": -6.32, "asymmetry": 0.0}, "Ag2": {"Vzz_1e21_V_per_m2": -9.65, "asymmetry": 0.98}, "Ge": {"Vzz_1e21_V_per_m2": 4.51, "asymmetry": 0.0, "Vzz_axis": "along c (towards a neighbouring Ag)", "isotope": "73Ge", "quadrupole_coupling_size_MHz": 21.4, "highest_NQR_line_MHz": 3.56}}}, "ground_state": {"method": "r²SCAN", "program": "dft", "energy_above_hull_meV_per_atom": 84, "magnetic_order": "none"}, "notes_on_the_results": {"notes": ["By Löwdin's projections, Ge's p orbital along the axis of Vzz holds 1.10 electrons, and the two across it 1.18 each on average. These counts move charge from anions to cations, so they compare only between sites with like neighbours, and to about 0.03 electron. In our tests an imbalance of under 0.2 electron followed the gradient poorly.", "At Sr, Ag1 and Ag2, a coarser mesh of k-points may change the gradient by up to a quarter, or by 0.04 × 10²¹ V/m² where it is small.", "Where the asymmetry is near 1, Vzz's sign and axis say little.", "The remaining notes are on the crystal's structure and ground state.", "Another structure of this formula, one built by analogy with a form of SrAu₃Ge, in space group P4/nmm, lies 32 meV per atom below the crystal."]}, "run_times": {"this_property": ["r²SCAN single point with electric field gradients, 2 runs (5 atoms): 40 s (1,600 k-points) and 86 s (3,456 k-points) on 4 vCPUs (Intel Xeon).", "r²SCAN single point (5 atoms, 864 k-points): 28 s on 4 vCPUs (Intel Xeon).", "Together these used 10 vCPU-minutes."]}}